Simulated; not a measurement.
{"formula": "MgCu6In", "space_group": "Amm2", "property": "optical response and colour of a metal", "method": {"name": "r²SCAN", "program": "dft", "known_error": "In our tests on 21 metals, its reflectance near 633 nm missed the measured one by 4 percentage points in the median, but by 19 to 28 in copper, TiN and AuAl₂, and in an earlier test by 38 in VN."}, "notes": ["The spectrum is that of independent particles, without local fields or spin–orbit coupling. The free electrons' damping isn't calculated, but taken as 0.1 eV. The transitions between bands are smeared by 0.1 eV, and their lifetimes, which would smooth peaks and dips, are left out.", "A reflectance is a flat surface's at normal incidence, and the colour is that of its mirror reflection in daylight. They and ε are means over polarisations. The film is free-standing and has that mean ε, and the sunlight is AM1.5G. The sphere is far smaller than the wavelength, and a value for a range is a mean over photon energy. The dip is the lowest clear local minimum from 390 to 750 nm, and its place is only rough.", "r²SCAN puts the filled d bands of Cu too high, so any transitions from them begin too low, in a true metal by some tenths of an eV.", "The lowest plasmon is taken as the first energy at which ε₁ rises through zero with an ε₂ under 2, or under 5 if that zero is sharp. The strongest peak of energy loss can lie far higher. Over 8 eV ε₁ often grazes zero, so the plasmon can be many eV wide, and another zero could have counted. Its energy hasn't been tested against measurement."], "values": {"unscreened_plasma_energy_of_free_electrons_eV": 7.27, "least_unscreened_plasma_energy_over_polarisations_eV": 6.48, "polarisation_of_plasmon_and_onset": "along a", "lowest_plasmon_eV": 12.04, "interband_onset_eV": null, "reflectance_percent": {"450 nm": 49, "550 nm": 70, "633 nm": 87, "650 nm": 88}, "permittivity_at_633_nm": {"ε1": -17, "ε2": 5.5}, "dip_in_reflectance": {"wavelength_nm": 460, "reflectance_percent": 49}, "interband_ε2": {"0.5 eV": 75, "0.75 eV": 43, "1 eV": 33, "1.25 eV": 22, "1.5 eV": 13, "2 eV": 4.6, "3 eV": 9.4, "5 eV": 5.6}, "plasmonic_quality_−ε1/ε2_at_633_nm": 3.0, "colour_CIELAB": {"L*": 88, "a*": 6, "b*": 19, "C*": 20}, "sunlight_absorbed_by_an_opaque_piece_percent": 21, "daylight_through_a_10_nm_film_percent": 46, "width_of_hyperbolic_range_eV": 0.0, "absorption_of_a_small_sphere_in_water_um2_per_um3": {"400 to 700 nm": 25, "700 to 1350 nm": 1.4}, "mean_interband_ε2_from_800_to_2500_nm": 33}, "structure": {"cell": {"a": 4.316, "b": 5.443, "c": 9.137}, "sites": [["Mg", "2a", 0, 0, 0], ["Cu", "2a", 0, 0, 0.501], ["Cu", "2b", 0.5, 0, 0.8208], ["Cu", "4d", 0, 0.2299, 0.7422], ["Cu", "4e", 0.5, 0.2336, 0.5765], ["In", "2b", 0.5, 0, 0.3196]], "relaxed_in": "r²SCAN", "starting_structure": "a calculated one from the Alexandria database"}, "ground_state": {"method": "r²SCAN", "program": "dft", "energy_above_hull_meV_per_atom": 69, "magnetic_order": "none"}, "notes_on_the_results": {"notes": ["The free electrons' plasma energy is 7.27 eV (8.2 along a, 7.0 along b and 6.5 along c). The plasmon is given for light polarised along a, where the crystal conducts best. With the transitions between bands, the lowest plasmon lies at 12.04 eV, where that polarisation's ε₁ rises through zero and ε₂, with the free electrons' part, is 1.2.", "Up to 8 eV, the mean ε₂ of the transitions between bands has a local peak of 9.4 at 3.0 eV. For light polarised along a, the ε₂ of the transitions between bands is already over 1 at 0.3 eV, the lowest energy that is looked at, so no onset is given. A clear window, in which it stays under 1 just above the plasmon, is looked for only where the plasmon lies under 5 eV.", "At 633 nm, depending on the polarisation, it reflects 90% along a, 87% along b and 85% along c, a contrast of 5 points.", "Between 0.5 and 5 eV, a small sphere of it in water absorbs with its most prominent peak at 2.56 eV, where its cross-section for each volume is 38 μm² per μm³ and ε is −3.6 + 5.6i for the polarisation that absorbs most. By 5 eV that cross-section has risen further, to 94. The sphere's plasmon needs ε₁ near −3.5 and a small ε₂."]}, "run_times": {"this_property": ["r²SCAN single point with independent-particle optics (8 atoms, 576 k-points, 144-point k-mesh for the optics, 106 bands, k·p interpolation between the k-points): 1.9 min on 4 vCPUs (Intel Xeon)."]}}